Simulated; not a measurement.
{"formula": "La4Al2O9", "space_group": "P2_1/c", "property": "point defect", "of": {"defect": "interstitial H"}, "method": {"name": "HSE06 supercell at one k-point, with the atoms held where r²SCAN left them after a search in PBEsol, and corrected for its size", "program": "VASP 6.6.1, with our DFT code for the band gap and the permittivities, and pydefect 0.10.1 for the correction", "known_error": "Hydrogen's levels were 0.09 eV from measured ones on average in eight semiconductors, though in wide gaps it came out deep where a shallow state is also seen."}, "notes": ["Charges from +1 to −1 were calculated, in a supercell of 120 atoms whose images lie 11.5 Å apart. There, at one mean-value k-point, away from Γ, VASP relaxed eleven defect structures with PBEsol, and then, with r²SCAN, the best at each charge that the defect held. A relaxation stops, often at its first step in the second functional, once it is predicted to gain under 4 meV more in the first or 8 meV in the second, and that gain is counted. One that runs out of steps may have up to 50 meV left. The size correction (after Kumagai and Oba) uses a static permittivity of 13.2 to 17.8 by axis.", "Only its likeliest places were calculated, so a lower one may have been missed. Only the nearest neighbours are listed, so longer bonds may be left out.", "The remaining notes are on the crystal's structure and ground state.", "The gap in r²SCAN is typically 20 to 30% too narrow, by our tests."], "caution": "Some of these results are doubtful; see the notes after them.", "structure": {"cell": {"a": 7.946, "b": 11.087, "c": 11.449, "beta": 109.82}, "sites": [["La", "4e", 0.0246, 0.0943, 0.2922], ["La", "4e", 0.1667, 0.6256, 0.5737], ["La", "4e", 0.3369, 0.1262, 0.9173], ["La", "4e", 0.4721, 0.5811, 0.188], ["Al", "4e", 0.1503, 0.1937, 0.6229], ["Al", "4e", 0.2721, 0.6957, 0.8689], ["O", "4e", 0.0633, 0.7392, 0.8778], ["O", "4e", 0.0703, 0.0079, 0.8981], ["O", "4e", 0.1374, 0.2284, 0.4708], ["O", "4e", 0.2029, 0.0445, 0.6748], ["O", "4e", 0.2694, 0.7172, 0.2388], ["O", "4e", 0.281, 0.2156, 0.2471], ["O", "4e", 0.279, 0.5443, 0.8268], ["O", "4e", 0.4146, 0.7336, 0.0172], ["O", "4e", 0.4252, 0, 0.1064]], "relaxed_in": "r²SCAN", "starting_structure": "a calculated one from the Materials Project"}, "values": {"host_band_gap_eV": 5.71, "stable_charges": [1, -1], "transition_levels": [{"charges": "+1/-1", "above_valence_band_eV": 3.82, "below_conduction_band_eV": 1.9}]}, "ground_state": {"method": "r²SCAN", "program": "our DFT code", "energy_above_hull_meV_per_atom": 12, "magnetic_order": "none"}, "notes_on_the_results": {"notes": ["VASP then ran HSE06 on four of the defect's structures and on the perfect cell, with the atoms held. Those are the states that were stable in r²SCAN or might become so, and the hybrid hasn't tested any other charge. The valence-band top is the perfect cell's highest level, moved by r²SCAN's step from its k-point to the true top, and the gap of 5.7 eV is HSE06's by our DFT code.", "As the Fermi level rises through the gap, the defect's charge goes from +1 to −1. (+1/−1) lies 3.82 eV above the valence-band top and 1.90 eV below the conduction-band bottom. It takes more than one electron at once (negative U), and there the charge 0 lies 1.46 eV higher.", "Counting from the valence-band top, the study from r²SCAN's energies, in the same gap, has (+1/−1) at 3.76 eV.", "At a charge of +1, it has 1 O at 1.00 Å. At a charge of −1, it has 2 Al at 1.99 to 2.47 Å and 2 La at 2.54 to 2.62 Å.", "Much of the conduction-band bottom lies on La, whose 4f levels r²SCAN misplaces, so the defect's levels are less sure than usual.", "HSE06 often makes so wide a gap too narrow, by a few tenths of an eV or, in the widest, by over 2 eV, so levels may lie further from one edge or both than is given, and one just inside the true gap may be missed."]}, "run_times": {"this_property": ["Our DFT code, r²SCAN single point (60 atoms, 12 k-points): 15 s on 16 vCPUs (AMD EPYC).", "Our DFT code, HSE06 single point with band energies (60 atoms, 6 k-points, bands at 1 k-point): 7.9 min on 32 vCPUs (AMD EPYC).", "Our DFT code, r²SCAN single point with band energies (60 atoms, 24 k-points, bands at 4 k-points): 22 s on 16 vCPUs (AMD EPYC).", "Our DFT code, r²SCAN DFPT Γ-point phonons, permittivity and Born charges with their ground state (60 atoms, 12 k-points, further k-points of its own for the field's response): 6.8 min on 16 vCPUs (AMD EPYC).", "pydefect, finite-size charge corrections, 20 runs: 2 to 3 s each on 4 vCPUs, summing to 48 s.", "Its runs, timed or not, include those on the perfect crystal, and the semilocal search for the defect's structures."]}}